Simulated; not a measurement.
{"material": "Pm-3m CoGa(110) on P2₁/c Pd₇Se₂(001)", "family": "joints between two conductors", "design": {"substrate": "Pd7Se2", "film": "CoGa", "fit": 1}, "method": "One abrupt interface between two stoichiometric slabs in vacuum, at 0 K, with the film strained to the substrate. Indices are on the axes of each space group's standard setting. Each crystal was relaxed beforehand in r²SCAN+rVV10 in VASP. The learned potential PET-MAD ranked its faces and endings, and with D3 chose the arrangement, and but for magnetic metals and some other magnets set the film's thinning and inner displacements and each slab's far face, which DFT holds as they are. r²SCAN+rVV10 in our DFT code (PAW, 480 eV, dipole correction) relaxed up to 6 Å on each side of the interface, and the same atoms of each slab alone, for up to three pairs of endings. The values are those of the pair with the highest work of separation less the cost of its two cuts, which is the potential's less what the bare slabs gain in DFT.", "check_against_measurements": {"summary": "The works were compared with published values for 30 pairs. The 6 pairs of solid elements, whose values rest on estimated surface energies, were 0.27 J/m² off (root mean square), but the 24 of a metal on a carbide, nitride or boride, mostly measured as liquid drops and then raised by 28% (the median by which the solid metals' calculated surface energies exceed their liquids' measured surface tensions), were 1.3 J/m² too high on average, and their differences hardly beat predicting none (1.15 against 1.26 J/m²). The work functions of 41 faces, nearly all of elements, were 0.31 eV off, and 0.11 eV too low on average. Works between other compounds, and the distance, are unchecked. About a fifth of the library was added after this comparison: most of its magnets, ordered alloys and semimetals, every crystal of over 24 atoms, and those with Pr, Nd or a noble gas.", "properties": {"work of separation": {"bar": "missed, with an error in a change of 1.18 J/m², against a bar of 0.45 and 1.44 for predicting no change", "least_change_taken_as_resolved": "1.45 J/m²"}, "contact potential": {"bar": "missed, with an error in a change of 0.41 eV, against a bar of 0.30 and 0.82 for predicting no change", "least_change_taken_as_resolved": "0.45 eV"}}}, "warnings": ["CoGa is taken to have no magnetic order, and so has no spin here, whether or not r²SCAN would give it a moment.", "Nothing tests how far the two crystals would react in time, or whether this interface could be grown. Other faces, endings or oxygen contents can give very different values."], "caution": "Some of these results are doubtful; see the notes after them.", "substrate": {"formula": "Pd7Se2", "space_group": "P2_1/c", "lattice_lengths_A": [5.568, 5.364, 9.458], "face": "(001)", "cells_in_the_ending": 1, "outer_planes_before_relaxing": "Pd, Pd at 0.7 Å, PdSe at 1.3 Å, Pd at 2.0 Å", "on_the_relaxed_bare_face": "each element's outermost atom lies at a depth of 0.0 Å for Se and 0.2 Å for Pd", "bare_work_function_eV": 4.97}, "film": {"formula": "CoGa", "space_group": "Pm-3m", "lattice_lengths_A": [2.836, 2.836, 2.836], "face": "(110)", "cells_in_the_ending": 1, "outer_planes_before_relaxing": "CoGa, CoGa at 2.0 Å", "on_the_relaxed_bare_face": "each element's outermost atom lies at a depth of 0.0 Å for Ga and 0.3 Å for Co", "note": "The lattice lengths are the unstrained crystal's, and the bare levels the strained film's.", "bare_work_function_eV": 5.03}, "fit": "8 cells of CoGa(110) on 3 of Pd₇Se₂(001), with [001] along [100], in 89.6 Å² and 177 atoms; the film is strained by +0.3% and −1.8% in the plane and +0.9% along its normal", "values": {"work_of_separation_J_per_m2": 2.54, "shortest_distance_across_A": 2.36, "contact_potential_eV": 0.06}, "standard_errors": {}, "definitions": {"work_of_separation_J_per_m2": "The energy to part the interface into two relaxed slabs, with the film still strained.", "shortest_distance_across_A": "The shortest distance between an atom of the substrate and one of the film.", "contact_potential_eV": "The film's work function less the substrate's, on the bare faces that join."}, "search": ["the learned potential PET-MAD, with D3's dispersion, relaxed 32 placings of 2 pairs of endings, and has a work of separation of 2.67 J/m² for this one", "Pd₇Se₂ ends, before relaxing and in one cell of its face, in Pd, Pd at 0.7 Å, PdSe at 1.3 Å, Pd at 2.0 Å", "CoGa ends, before relaxing and in one cell of its face, in CoGa, CoGa at 2.0 Å"], "other_endings": ["in the same DFT with Pd₇Se₂ ending in Pd, PdSe at 0.6 Å, Pd at 1.3 Å, Pd at 2.1 Å, which ranks 0.29 J/m² behind: contact potential −0.06 eV and work of separation 2.25 J/m², with a bare work function of 5.09 eV for Pd₇Se₂ and Ga–Pd nearest across (its joined cell's furthest atom, of Pd, moved 1.81 Å; less sure, for a rearranged joined cell)"], "bonding": "shortest distance across 2.36 Å (Co–Se, the film's atom first); contacts within 1.17 times their covalent radii and 0.7 Å of both atoms' shortest: Co–Se 1.1 per nm² at 2.36 Å, Ga–Pd 13.4 per nm² at 2.37–3.05 Å, Co–Pd 17.9 per nm² at 2.52–2.99 Å", "structure": {"cell_A": [[0.0, 5.568, 0.0], [-16.092, 0.0, 0.0], [0.0, 0.0, 40.32]], "symbols": "Pd Se Pd Pd Pd Pd Se Pd Pd Pd Se Pd Pd Pd Pd Se Pd Pd Pd Se Pd Pd Pd Pd Se Pd Pd Pd Se Pd Pd Pd Pd Se Pd Pd Pd Se Pd Pd Pd Pd Se Pd Pd Pd Se Pd Pd Pd Pd Se Pd Pd Pd Se Pd Pd Pd Pd Se Pd Pd Pd Se Pd Pd Pd Pd Se Pd Pd Pd Se Pd Pd Pd Pd Se Pd Pd Co Ga Co Ga Co Ga Co Ga Co Ga Co Ga Co Ga Co Ga Co Ga Co Ga Co Ga Co Ga Co Ga Co Ga Co Ga Co Ga Co Ga Co Ga Co Ga Co Ga Co Ga Co Ga Co Ga Co Ga Co Ga Co Ga Co Ga Co Ga Co Ga Co Ga Co Ga Co Ga Co Ga Co Ga Co Ga Co Ga Co Ga Co Ga Co Ga Co Ga Co Ga Co Ga Co Ga Co Ga Co Ga Co Ga Co Ga Co Ga", "substrate_atoms": 81, "positions_from_the_learned_potential_A": [[-5.32, 2.85, 8.1], [-6.39, 0.73, 7.38], [-8.0, 2.05, 8.57], [-9.9, 0.01, 8.76], [-7.17, 4.78, 9.24], [-5.91, 1.93, 10.53], [-9.21, 3.59, 10.07], [-8.59, 0.94, 11.02], [-10.8, 4.82, 11.53], [-7.76, 3.42, 12.13], [-6.82, 0.99, 12.71], [-10.2, 2.44, 12.97], [-8.89, 5.49, 13.53], [-6.21, 4.73, 14.33], [-7.52, 2.22, 14.88], [-9.51, 3.66, 15.14], [-10.38, 1.28, 15.67], [-8.12, 5.32, 16.32], [-5.86, 3.73, 16.86], [-6.49, 1.08, 17.63], [-8.45, 2.59, 17.48], [-9.83, 0.41, 18.54], [-7.38, 4.83, 19.08], [-5.62, 2.68, 19.36], [-9.53, 3.61, 19.42], [-8.06, 1.88, 20.5], [-11.17, 4.84, 20.76], [-16.05, 2.85, 8.1], [-1.02, 0.73, 7.38], [-2.64, 2.05, 8.57], [-4.54, 0.01, 8.76], [-1.81, 4.78, 9.24], [-0.55, 1.93, 10.53], [-3.84, 3.59, 10.07], [-3.23, 0.94, 11.02], [-5.43, 4.82, 11.53], [-2.4, 3.42, 12.13], [-1.46, 0.99, 12.71], [-4.83, 2.44, 12.97], [-3.52, 5.49, 13.53], [-0.84, 4.73, 14.33], [-2.15, 2.22, 14.88], [-4.14, 3.66, 15.14], [-4.95, 1.27, 15.7], [-2.65, 5.29, 16.32], [-0.49, 3.64, 17.04], [-1.28, 1.3, 17.61], [-3.25, 2.73, 17.74], [-4.43, 0.06, 18.36], [-1.89, 4.98, 19.19], [-0.31, 1.79, 20.38], [-3.8, 3.97, 20.39], [-3.05, 1.62, 20.43], [-5.64, 0.34, 20.77], [-10.69, 2.85, 8.1], [-11.75, 0.73, 7.38], [-13.37, 2.05, 8.57], [-15.27, 0.01, 8.76], [-12.54, 4.78, 9.24], [-11.27, 1.93, 10.53], [-14.57, 3.59, 10.07], [-13.96, 0.94, 11.02], [-0.07, 4.82, 11.53], [-13.13, 3.42, 12.13], [-12.19, 0.99, 12.71], [-15.56, 2.44, 12.97], [-14.25, 5.49, 13.53], [-11.57, 4.73, 14.33], [-12.88, 2.22, 14.88], [-14.87, 3.66, 15.14], [-15.77, 1.27, 15.61], [-13.43, 5.32, 16.2], [-11.05, 3.73, 17.04], [-11.94, 1.15, 17.58], [-13.97, 2.59, 17.33], [-15.3, 0.23, 18.25], [-12.87, 4.71, 18.78], [-11.09, 2.01, 20.56], [-14.32, 2.94, 19.67], [-13.58, 0.81, 20.73], [-15.74, 4.62, 20.66], [-5.59, 3.37, 32.65], [-7.6, 4.76, 32.94], [-7.6, 3.36, 30.71], [-5.59, 4.76, 30.74], [-5.59, 3.37, 28.72], [-7.6, 4.76, 28.74], [-7.6, 3.36, 26.74], [-5.58, 4.75, 26.72], [-5.57, 3.33, 24.76], [-7.6, 4.75, 24.72], [-7.61, 3.31, 22.79], [-5.65, 4.68, 22.79], [-1.57, 3.37, 32.65], [-3.58, 4.76, 32.94], [-3.58, 3.36, 30.71], [-1.57, 4.76, 30.74], [-1.56, 3.37, 28.72], [-3.57, 4.76, 28.74], [-3.57, 3.36, 26.72], [-1.57, 4.76, 26.69], [-1.58, 3.36, 24.68], [-3.57, 4.75, 24.69], [-3.55, 3.42, 22.66], [-1.53, 4.81, 22.45], [-13.64, 3.37, 32.65], [-15.65, 4.76, 32.94], [-15.65, 3.36, 30.71], [-13.63, 4.76, 30.74], [-13.63, 3.37, 28.72], [-15.64, 4.76, 28.74], [-15.65, 3.37, 26.73], [-13.64, 4.77, 26.74], [-13.64, 3.4, 24.77], [-15.66, 4.78, 24.71], [-15.68, 3.34, 22.84], [-13.64, 4.71, 22.55], [-9.61, 3.37, 32.65], [-11.62, 4.76, 32.94], [-11.62, 3.36, 30.71], [-9.61, 4.76, 30.74], [-9.61, 3.37, 28.72], [-11.62, 4.76, 28.74], [-11.62, 3.37, 26.75], [-9.61, 4.76, 26.71], [-9.61, 3.36, 24.72], [-11.62, 4.77, 24.75], [-11.61, 3.38, 22.85], [-9.53, 4.77, 22.61], [-5.59, 0.58, 32.65], [-7.6, 1.97, 32.94], [-7.6, 0.58, 30.71], [-5.59, 1.97, 30.74], [-5.59, 0.58, 28.72], [-7.6, 1.97, 28.74], [-7.6, 0.58, 26.74], [-5.58, 1.97, 26.73], [-5.58, 0.58, 24.76], [-7.59, 1.96, 24.72], [-7.57, 0.59, 22.77], [-5.59, 2.03, 22.52], [-1.57, 0.58, 32.65], [-3.58, 1.97, 32.94], [-3.58, 0.58, 30.71], [-1.57, 1.97, 30.74], [-1.56, 0.58, 28.72], [-3.57, 1.97, 28.74], [-3.57, 0.58, 26.72], [-1.57, 1.98, 26.69], [-1.58, 0.58, 24.67], [-3.57, 1.97, 24.67], [-3.62, 0.57, 22.75], [-1.58, 1.98, 22.53], [-13.64, 0.58, 32.65], [-15.65, 1.97, 32.94], [-15.65, 0.58, 30.71], [-13.63, 1.97, 30.74], [-13.63, 0.58, 28.72], [-15.64, 1.97, 28.74], [-15.66, 0.58, 26.74], [-13.64, 1.98, 26.73], [-13.64, 0.58, 24.75], [-15.66, 1.97, 24.75], [-15.61, 0.63, 22.77], [-13.62, 2.08, 22.75], [-9.61, 0.58, 32.65], [-11.62, 1.97, 32.94], [-11.62, 0.58, 30.71], [-9.61, 1.97, 30.74], [-9.61, 0.58, 28.72], [-11.62, 1.97, 28.74], [-11.62, 0.59, 26.75], [-9.61, 1.98, 26.72], [-9.61, 0.59, 24.71], [-11.62, 1.98, 24.76], [-11.68, 0.62, 22.83], [-9.61, 1.94, 22.56]], "relaxed_positions_A": [[-5.32, 2.85, 8.1], [-6.39, 0.73, 7.38], [-8.0, 2.05, 8.57], [-9.9, 0.01, 8.76], [-7.17, 4.78, 9.24], [-5.91, 1.93, 10.53], [-9.21, 3.59, 10.07], [-8.59, 0.94, 11.02], [-10.8, 4.82, 11.53], [-7.76, 3.42, 12.13], [-6.82, 0.99, 12.71], [-10.2, 2.44, 12.97], [-8.89, 5.49, 13.53], [-6.21, 4.73, 14.33], [-7.52, 2.22, 14.88], [-9.51, 3.66, 15.14], [-10.37, 1.29, 15.69], [-8.11, 5.31, 16.33], [-5.81, 3.77, 16.88], [-6.47, 1.03, 17.69], [-8.38, 2.56, 17.51], [-9.79, 0.39, 18.54], [-7.39, 4.81, 19.14], [-5.55, 2.7, 19.33], [-9.56, 3.58, 19.39], [-8.0, 1.93, 20.48], [-11.17, 4.82, 20.77], [-16.05, 2.85, 8.1], [-1.02, 0.73, 7.38], [-2.64, 2.05, 8.57], [-4.54, 0.01, 8.76], [-1.81, 4.78, 9.24], [-0.55, 1.93, 10.53], [-3.84, 3.59, 10.07], [-3.23, 0.94, 11.02], [-5.43, 4.82, 11.53], [-2.4, 3.42, 12.13], [-1.46, 0.99, 12.71], [-4.83, 2.44, 12.97], [-3.52, 5.49, 13.53], [-0.84, 4.73, 14.33], [-2.15, 2.22, 14.88], [-4.14, 3.66, 15.14], [-4.97, 1.29, 15.72], [-2.64, 5.27, 16.3], [-0.46, 3.65, 17.06], [-1.27, 1.28, 17.56], [-3.19, 2.76, 17.73], [-4.36, 0.1, 18.35], [-1.88, 5.01, 19.2], [-0.27, 1.74, 20.43], [-3.8, 4.05, 20.41], [-3.01, 1.69, 20.43], [-5.58, 0.35, 20.77], [-10.69, 2.85, 8.1], [-11.75, 0.73, 7.38], [-13.37, 2.05, 8.57], [-15.27, 0.01, 8.76], [-12.54, 4.78, 9.24], [-11.27, 1.93, 10.53], [-14.57, 3.59, 10.07], [-13.96, 0.94, 11.02], [-0.07, 4.82, 11.53], [-13.13, 3.42, 12.13], [-12.19, 0.99, 12.71], [-15.56, 2.44, 12.97], [-14.25, 5.49, 13.53], [-11.57, 4.73, 14.33], [-12.88, 2.22, 14.88], [-14.87, 3.66, 15.14], [-15.77, 1.26, 15.6], [-13.42, 5.32, 16.21], [-11.01, 3.76, 17.05], [-11.91, 1.16, 17.59], [-13.95, 2.56, 17.33], [-15.29, 0.24, 18.25], [-12.84, 4.7, 18.77], [-11.13, 2.01, 20.53], [-14.33, 2.93, 19.65], [-13.6, 0.79, 20.75], [-15.75, 4.58, 20.68], [-5.6, 3.36, 32.68], [-7.61, 4.75, 32.98], [-7.61, 3.36, 30.75], [-5.59, 4.75, 30.78], [-5.59, 3.36, 28.75], [-7.6, 4.75, 28.78], [-7.6, 3.36, 26.75], [-5.59, 4.75, 26.74], [-5.58, 3.32, 24.77], [-7.61, 4.75, 24.72], [-7.62, 3.29, 22.8], [-5.67, 4.68, 22.79], [-1.57, 3.36, 32.68], [-3.58, 4.75, 32.98], [-3.58, 3.36, 30.75], [-1.57, 4.75, 30.78], [-1.57, 3.36, 28.75], [-3.58, 4.75, 28.78], [-3.58, 3.35, 26.73], [-1.58, 4.75, 26.72], [-1.59, 3.35, 24.71], [-3.58, 4.75, 24.69], [-3.55, 3.42, 22.67], [-1.51, 4.79, 22.49], [-13.64, 3.36, 32.68], [-15.65, 4.75, 32.98], [-15.65, 3.36, 30.75], [-13.64, 4.75, 30.78], [-13.64, 3.36, 28.75], [-15.65, 4.75, 28.78], [-15.66, 3.37, 26.76], [-13.64, 4.76, 26.76], [-13.64, 3.38, 24.79], [-15.66, 4.76, 24.72], [-15.66, 3.31, 22.87], [-13.63, 4.69, 22.57], [-9.62, 3.36, 32.68], [-11.63, 4.75, 32.98], [-11.63, 3.36, 30.75], [-9.62, 4.75, 30.78], [-9.61, 3.36, 28.75], [-11.63, 4.75, 28.78], [-11.62, 3.37, 26.77], [-9.61, 4.75, 26.73], [-9.61, 3.35, 24.74], [-11.62, 4.76, 24.74], [-11.59, 3.34, 22.85], [-9.52, 4.75, 22.59], [-5.6, 0.57, 32.68], [-7.61, 1.97, 32.98], [-7.61, 0.57, 30.75], [-5.59, 1.97, 30.78], [-5.59, 0.57, 28.75], [-7.6, 1.97, 28.78], [-7.6, 0.57, 26.76], [-5.59, 1.96, 26.76], [-5.58, 0.58, 24.77], [-7.6, 1.95, 24.73], [-7.57, 0.61, 22.77], [-5.59, 2.03, 22.52], [-1.57, 0.57, 32.68], [-3.58, 1.97, 32.98], [-3.58, 0.57, 30.75], [-1.57, 1.97, 30.78], [-1.57, 0.57, 28.75], [-3.58, 1.97, 28.78], [-3.57, 0.57, 26.74], [-1.58, 1.97, 26.72], [-1.58, 0.57, 24.69], [-3.58, 1.97, 24.67], [-3.61, 0.56, 22.74], [-1.59, 1.98, 22.55], [-13.64, 0.57, 32.68], [-15.65, 1.97, 32.98], [-15.65, 0.57, 30.75], [-13.64, 1.97, 30.78], [-13.64, 0.57, 28.75], [-15.65, 1.97, 28.78], [-15.66, 0.57, 26.76], [-13.64, 1.97, 26.75], [-13.64, 0.57, 24.77], [-15.66, 1.96, 24.77], [-15.61, 0.62, 22.79], [-13.62, 2.06, 22.76], [-9.62, 0.57, 32.68], [-11.63, 1.97, 32.98], [-11.63, 0.57, 30.75], [-9.62, 1.97, 30.78], [-9.61, 0.57, 28.75], [-11.63, 1.97, 28.78], [-11.62, 0.57, 26.77], [-9.61, 1.97, 26.74], [-9.61, 0.58, 24.72], [-11.62, 1.97, 24.78], [-11.67, 0.62, 22.83], [-9.6, 1.94, 22.51]], "largest_force_eV_per_A": 0.018}, "notes_on_the_results": {"warnings": ["In the joined cell, through much of the slab of Pd₇Se₂, some distances between neighbours have changed by about 0.3 Å beyond any strain, so it may no longer have the structure that is named."]}, "run_times": ["structure search with the learned potential PET-MAD and D3 (177 atoms): 371 s on 16 vCPUs (AMD EPYC).", "r²SCAN+rVV10 relaxation of a slab in our DFT code, 5 runs (81 to 177 atoms): 108 to 1,415 s each on 16 vCPUs (AMD EPYC).", "r²SCAN+rVV10 single point of a slab in our DFT code, 5 runs (81 to 177 atoms): 136 to 898 s each on 16 vCPUs (AMD EPYC)."]}